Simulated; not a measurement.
{"formula": "La2Ir5Cu5", "space_group": "Pmmm", "property": "orbital make-up of the electronic states", "method": {"name": "r²SCAN, with Löwdin's projections of the states", "program": "our DFT code", "known_error": "In our tests on 61 crystals, our DFT code and VASP agreed within 0.05 eV on a centre and 1 point on a share nine times in ten, but another choice of orbitals often changes a share by 10 to 60% of itself, and typically moves a centre by 0.1 eV, or by 0.3 for an early metal's d and 0.7 for a metal's p."}, "notes": ["Our DFT code projects the states on free atoms' orbitals, made orthogonal by Löwdin's method, and our own script averages over energy, so counts and shares are approximate.", "A shell's centre is the mean energy of the middle 80% of its filled states, over all its element's atoms, and its marks are the means around their 10% and 90% points. Its count includes its share of the bonds, so a formally empty shell has one too.", "Energies are from the Fermi level, and states are counted down to −12 eV, or −17 for La 5d. A shell may have gaps between its marks, so its centre is a mean and needn't be a level. Weight in a distant band can pull a mark far out, and the centre too.", "Densities of states are of both spins, and are converged to about 5%, except beside narrow peaks and in dips. Those at the Fermi level are averaged over about 0.1 eV, so beside a steep edge they take in its tail.", "The rest of the states lies in shells that aren't named, such as most elements' outer s, or in no orbital, as between the atoms. Most metals' empty p shells aren't projected on, so their neighbours' counts and shares take in part of that weight.", "The d shell of La is wide enough to take in part of the neighbours' states, so its weight in the filled states and at the Fermi level can be too high.", "The f shell of La is empty in the free atom, so its count is mixed in from other states, and its weight in the filled states and at the Fermi level depends much on the projection.", "These states are calculated without spin–orbit coupling, which would split Ir 5d."], "structure": {"cell": {"a": 4.072, "b": 5.355, "c": 9.037}, "sites": [["La", "1a", 0, 0, 0], ["La", "1g", 0, 0.5, 0.5], ["Ir", "1d", 0.5, 0, 0.5], ["Ir", "4v", 0.5, 0.2538, 0.2478], ["Cu", "1f", 0.5, 0.5, 0], ["Cu", "2q", 0, 0, 0.332], ["Cu", "2r", 0, 0.5, 0.1657]], "relaxed_in": "r²SCAN", "starting_structure": "a calculated one from the Alexandria database"}, "values": {"filled_shells": {"La 5d": {"electrons_per_atom": 2.2, "centre_eV": -3.16, "lower_mark_eV": -5.8, "upper_mark_eV": -0.9}, "La 4f": {"electrons_per_atom": 0.2, "centre_eV": -1.99, "lower_mark_eV": -4.6, "upper_mark_eV": -0.4}, "Ir 5d": {"electrons_per_atom": 8.1, "centre_eV": -2.81, "lower_mark_eV": -5.2, "upper_mark_eV": -0.7}, "Cu 3d": {"electrons_per_atom": 9.6, "centre_eV": -3.21, "lower_mark_eV": -4.6, "upper_mark_eV": -1.7}}, "states_at_the_fermi_level_per_eV_per_atom": 0.56, "mean_states_per_eV_per_atom_in_ranges_from_the_fermi_level": {"−1.5 to 0 eV": 0.93, "−0.3 to 0 eV": 0.62, "0 to 0.3 eV": 0.52, "0 to 1.5 eV": 0.49}, "shares_at_the_fermi_level_percent": {"Ir 5d": 66, "Cu 3d": 14, "La 5d": 5, "La 4f": 1, "the rest": 13}, "states_at_the_fermi_level_per_eV_per_atom_of_its_element": {"La 5d": 0.18, "La 4f": 0.045, "Ir 5d": 0.89, "Cu 3d": 0.19}}, "ground_state": {"method": "r²SCAN", "program": "our DFT code", "energy_above_hull_meV_per_atom": 19, "magnetic_order": "none"}, "notes_on_the_results": {"notes": ["Within 1.5 eV of the Fermi level the density of states, per eV and atom and averaged over about 0.1 eV, is highest (1.34) at −1.25 eV. Within 1.5 eV of the Fermi level it is lowest (0.32) at +1.15 eV."]}, "run_times": {"this_property": ["Our DFT code, r²SCAN single point with density of states (12 atoms, 252 k-points, 1,536-point k-mesh for the density of states): 41 s on 16 vCPUs (AMD EPYC)."]}}